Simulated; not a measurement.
{"formula": "C4H8AgBF4S2", "space_group": "P-1", "property": "spin–orbit splittings at the band edges", "method": {"name": "r²SCAN with spin–orbit coupling", "program": "dft", "known_error": "In our tests on 11 semiconductors with no atom heavier than tellurium, r²SCAN's split-off energies were typically 5% under the measured ones (in Carrier and Wei, arXiv:cond-mat/0403409), while its gaps are usually too narrow, and its spin splittings have had only one test against measurement (Sakano et al., arXiv:1205.3005)."}, "notes": ["The bands, and so the gap, were made self-consistent with spin–orbit coupling, with no atom moved.", "The crystal has an inversion, which with time reversal keeps every level twofold, so no band's spins are split.", "Coordinates of k are in the reciprocal axes of the conventional cell.", "The remaining notes are on the crystal's structure and ground state.", "r²SCAN+rVV10 puts Cu's and Ag's filled d levels too high, so such a compound's gap is typically 0.6 to 1.1 eV too narrow, and can close."], "structure": {"cell": {"a": 6.297, "b": 7.712, "c": 9.024, "alpha": 83.52, "beta": 81.88, "gamma": 84.73}, "sites": [["Ag", "2i", 0.1927, 0.0895, 0.9986], ["B", "2i", 0.4692, 0.2387, 0.3005], ["C", "2i", 0.0317, 0.8123, 0.3686], ["C", "2i", 0.066, 0.3431, 0.6771], ["C", "2i", 0.2491, 0.6428, 0.0746], ["C", "2i", 0.274, 0.8091, 0.3281], ["H", "2i", 0.004, 0.191, 0.5087], ["H", "2i", 0.0083, 0.5324, 0.3694], ["H", "2i", 0.0473, 0.0653, 0.6783], ["H", "2i", 0.2385, 0.3397, 0.6401], ["H", "2i", 0.2843, 0.6429, 0.9529], ["H", "2i", 0.3226, 0.5247, 0.131], ["H", "2i", 0.3404, 0.9165, 0.3701], ["H", "2i", 0.3542, 0.6869, 0.3735], ["S", "2i", 0.0384, 0.3589, 0.8781], ["S", "2i", 0.364, 0.8285, 0.1269], ["F", "2i", 0.2837, 0.2562, 0.2255], ["F", "2i", 0.3787, 0.8823, 0.7697], ["F", "2i", 0.4123, 0.1799, 0.4501], ["F", "2i", 0.4443, 0.5981, 0.7131]], "relaxed_in": "r²SCAN+rVV10", "starting_structure": "a measured one from the Crystallography Open Database"}, "values": {"r²SCAN_gap_without_the_coupling_eV": 3.15, "r²SCAN_gap_with_the_coupling_eV": 3.14, "valence_top_at": "near k = (0.5, 0.5, 0.42)", "conduction_bottom_at": "zone-boundary point k = (0.5, 0, 0)", "valence_spin_splitting_meV": 0, "valence_spin_splitting_coefficient_α_eV_Å": 0, "conduction_spin_splitting_meV": 0, "conduction_spin_splitting_coefficient_α_eV_Å": 0}, "ground_state": {"method": "r²SCAN+rVV10", "program": "dft", "energy_above_hull_meV_per_atom": 27, "magnetic_order": "none"}, "notes_on_the_results": {"notes": ["Without the coupling, neither edge is a threefold level that lies clear of the other bands, so no split-off energy is given.", "The remaining notes are on the crystal's structure and ground state.", "Its volume ends 8% smaller than in the measured structure from which it began. The calculation leaves out thermal and zero-point expansion.", "The crystal's relaxation began in space group P-1 with 80 atoms in the primitive cell, and ended within 0.03 Å of a smaller cell in that group."]}, "run_times": {"this_property": ["r²SCAN single point, 2 runs (40 atoms): 8 s (24 k-points) and 15 s (96 k-points) on 16 vCPUs (AMD EPYC).", "r²SCAN single point with band energies, 3 runs (40 atoms, 24 k-points): from 12 s (bands at 45 k-points) to 29 s (bands at 115 k-points) on 16 vCPUs (AMD EPYC), summing to 55 s.", "r²SCAN+SOC single point with band energies (40 atoms, 24 k-points, with a search for the band edges over many further k-points): 32 s on 16 vCPUs (AMD EPYC).", "Together these used 29 vCPU-minutes."]}}